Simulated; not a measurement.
{"formula": "LaYGa2O6", "space_group": "Pmc2_1", "property": "piezoelectric response", "method": {"name": "r²SCAN, from the Berry phases and stresses of strained cells, the Born charges and the vibrations at Γ, at 0 K", "program": "dft", "known_error": "In our tests of r²SCAN on three crystals like wurtzite, d₃₃ was 2 to 20% from the measured one, and a soft crystal's coefficients, or those whose electrons' and atoms' parts largely cancel, can be much further off."}, "notes": ["The coefficients are the independent ones of one domain, in Voigt's notation, with x along a and y in the plane of a and b. e is for a held strain, and d for a free crystal. Both change sign in the inverted crystal.", "The remaining notes are on the crystal's structure and ground state.", "The gap in r²SCAN is typically 20 to 30% too narrow, by our tests."], "values": {"largest_longitudinal_e_C_per_m2": 0.24, "largest_longitudinal_d_pC_per_N": 1.3, "largest_shear_d_pC_per_N": 2.1, "size_of_hydrostatic_d_pC_per_N": 0.4, "largest_longitudinal_g_mV_m_per_N": 6.6, "largest_thickness_coupling_k2_percent": 0.1, "largest_shear_thickness_coupling_k2_percent": 0.2, "largest_clamped_film_e31f_C_per_m2": 0.35, "largest_harvesting_figure_GPa": 0.64, "e_C_per_m2": {"e15": -0.12, "e24": -0.04, "e31": -0.13, "e32": 0.24, "e33": -0.24}, "d_pC_per_N": {"d15": -1.0, "d24": -0.5, "d31": -0.6, "d32": 1.5, "d33": -1.3}, "elastic_constants_GPa": {"C11": 288, "C12": 145, "C13": 136, "C22": 324, "C23": 130, "C33": 276, "C44": 76.8, "C55": 122, "C66": 102}}, "structure": {"cell": {"a": 7.711, "b": 5.383, "c": 5.522}, "sites": [["La", "2a", 0, 0.2398, 0], ["Y", "2b", 0.5, 0.2626, 0.1002], ["Ga", "4c", 0.2577, 0.2471, 0.5421], ["O", "2a", 0, 0.32, 0.5513], ["O", "2b", 0.5, 0.1486, 0.5058], ["O", "4c", 0.2153, 0.0468, 0.243], ["O", "4c", 0.3063, 0.4565, 0.8335]], "relaxed_in": "r²SCAN", "starting_structure": "a calculated one from the Open Quantum Materials Database"}, "ground_state": {"method": "r²SCAN", "program": "dft", "energy_above_hull_meV_per_atom": 37, "magnetic_order": "none"}, "notes_on_the_results": {"notes": ["The longitudinal e is largest in size along (x, y, z) = (0.33, 0.00, 0.95), at −0.24 C/m². Of that, 0.00 comes from the electrons with the atoms held, and −0.24 from the atoms' shifts, to which the vibration at 113 cm⁻¹ (63% La and 24% Y, by kinetic energy) gives −0.50.", "A plate's most nearly longitudinal thickness vibration has a coupling k² of up to 0.1%, with the plate's normal along c. Along it, the static permittivity with the cell held is 21.5, and the stiffness against stretching is 276 GPa. A shear thickness vibration's k² is up to 0.2%, with the normal along (x, y, z) = (0.00, 0.58, 0.81). Its motion is along (x, y, z) = (0.00, 0.79, −0.62), with an e of 0.18 C/m² in size and a stiffness at zero field of 83.6 GPa. The static permittivity along that normal is 21.8.", "In a film that its substrate holds in the plane, the transverse coefficient e₃₁,f, which is the charge on its faces for a stretch in the plane, is up to 0.35 C/m² in size, with the film's normal along c. With that normal, e₃₁,f is +0.35 C/m² for a stretch along (x, y, z) = (0.00, 1.00, 0.00), against −0.01 for one across that. Of the +0.35, −0.01 comes from the electrons with the atoms held, and +0.36 from the atoms' shifts, to which the vibration at 113 cm⁻¹ (63% La and 24% Y, by kinetic energy) gives +0.62. The harvesting figure e₃₁,f²/ε is up to 0.64 GPa, with the normal along c, where the film's relative permittivity is 21.5.", "In size, the largest longitudinal d is 1.3 pC/N, along c. The largest voltage coefficient g of a plate with electrodes on its faces, which is d over the free crystal's permittivity, both along its normal, is 6.6 mV m/N, along c. The largest shear coefficient of any cut is 2.1 pC/N in size, with the field along c, and the shear in the plane normal to the field. The hydrostatic coefficient, which is the polarisation that an equal pressure on all sides gives, is 0.4 pC/N in size. For a field along the polar axis, in whichever sense gives the larger result, the least of the three principal strain coefficients is −1.3 pC/N."]}, "run_times": {"this_property": ["r²SCAN DFPT Γ-point phonons, permittivity and Born charges with their ground state (20 atoms, 36 k-points, further k-points of its own for the field's response): 42 s on 16 vCPUs (AMD EPYC).", "r²SCAN single point with Berry-phase polarisation, 7 runs (20 atoms, 100 k-points): 33 to 57 s each on 4 vCPUs (Intel Xeon), summing to 5.4 min.", "Together these used 33 vCPU-minutes."]}}